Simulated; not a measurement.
{"formula": "Ba12Au6Sn", "space_group": "Im-3", "property": "magnetic ground state among collinear orders", "method": {"name": "r²SCAN", "program": "dft", "known_error": "On metals with no moment on V to Ni or in an f shell in our tests, it told rightly whether a magnet has a net moment or is an antiferromagnet in 4 of 7, gave moments to 7 of 18 that have no magnetic order, and made weak magnets' moments several times too large. Its competing phases and elements may have used any of our builds. Put on one zero, their energies agreed within 0.13 meV per atom in nine of ten, but about one magnetic run in fifty ended in another state."}, "notes": ["The moments are spins alone, and a site's is that within a sphere whose radius is about 0.4 of its atom's shortest bond.", "The values with spin–orbit coupling rest on a further run, with no atom moved and the spins started along c. All the others leave it out.", "r²SCAN can give a metal moments that are too large, or that the real one lacks, and can choose the wrong order."], "caution": "Some of these results are doubtful; see the notes after them.", "values": {"magnetic_order": "ferromagnetic", "kind_of_order_is_decided_in_this_method": true, "net_moment_μB_per_formula_unit": 0.29, "magnetisation_T": 0.004, "site_moments_μB": {"Ba": [0.05, -0.05, 0.01, -0.01]}, "spin_polarisation_at_fermi_level_percent": -3, "with_spin_orbit": {"net_spin_moment_μB_per_formula_unit": 0.29}, "without_it_on_the_same_k_points": {"net_spin_moment_μB_per_formula_unit": 0.42}, "list_of_orders": [{"order": "parallel spins", "energy_meV_per_magnetic_atom": -61}, {"order": "no moments", "energy_meV_per_magnetic_atom": 0}]}, "structure": {"cell": {"a": 11.566}, "sites": [["Ba", "24g", 0, 0.1769, 0.3027], ["Au", "12e", 0.1274, 0, 0.5], ["Sn", "2a", 0, 0, 0]], "relaxed_in": "r²SCAN", "starting_structure": "a calculated one from the Alexandria database"}, "ground_state": {"method": "r²SCAN", "program": "dft", "energy_above_hull_meV_per_atom": 37}, "notes_on_the_results": {"notes": ["By their coarse meshes of k-points, the list's energies can be several meV off.", "The polarisation is averaged over about 0.1 eV, and is negative since it favours the minority spin.", "This is the lowest state found from eight collinear starts. The list's distances and energies, per magnetic atom, are from rougher runs with fewer k-points, on the structure relaxed from parallel spins. With the two compared states relaxed and with the full k-points, the best other state lies 66 meV per magnetic atom higher. The atoms that count as magnetic here are 1/6 of the Ba.", "In its magnetic order, a distortion shifts atoms by up to 0.02 Å, which is averaged out in the structure that is given."]}}